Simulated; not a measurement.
{"formula": "HfZr3N", "space_group": "Pm-3m", "property": "Bader charges", "method": {"name": "r²SCAN, with Bader's analysis of the density", "program": "our DFT code", "known_error": "In our tests on over 100 crystals, our DFT code's and VASP's mean charges of an element differed by 0.01 e in the median, and by about 0.3 e at most, in perchlorates, where our DFT code's match a calculation with all the electrons."}, "notes": ["A Bader charge is not an oxidation state: in a salt it's usually smaller, and in an alloy it also counts how the atoms share the space.", "Our own script averages the atoms' charges, and gives any maximum of the density on a bond between two like atoms of a non-metal or metalloid to those atoms.", "Electrons between the atoms, as in an electride, count as an atom's unless the density has a maximum there.", "The values leave out spin–orbit coupling."], "caution": "The crystal's structure or ground state is in some doubt; see the notes after the results.", "values": {"mean_charges_e": {"Hf": -0.55, "Zr": 0.86, "N": -2.02}, "mean_basin_volumes_Å3": {"Hf": 26.8, "Zr": 18.3, "N": 12.4}}, "structure": {"cell": {"a": 4.549}, "sites": [["Hf", "1a", 0, 0, 0], ["Zr", "3c", 0, 0.5, 0.5], ["N", "1b", 0.5, 0.5, 0.5]], "relaxed_in": "r²SCAN", "starting_structure": "a calculated one from the Alexandria database"}, "ground_state": {"method": "r²SCAN", "program": "our DFT code", "energy_above_hull_meV_per_atom": 62, "magnetic_order": "none"}, "notes_on_the_results": {"notes": ["The remaining notes are on the crystal's structure and ground state.", "Another structure of this formula, one from Alexandria in space group Pmn2_1, lies 45 meV per atom below the crystal."]}, "run_times": {"this_property": ["Our DFT code, r²SCAN single point with Bader charges (5 atoms, 11×11×11 k-mesh): 15 s on 4 vCPUs (AMD EPYC)."]}}